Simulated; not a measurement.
{"formula": "BiSeI", "space_group": "Pnma", "property": "an insulator's gap by GW with its levels iterated, and r²SCAN's screening held", "method": {"name": "evGW₀, starting from the crystal as relaxed in r²SCAN+rVV10", "program": "VASP 6.6.1; our DFT code", "as_run": ["evGW₀, by VASP on top of our DFT code's G₀W₀, on the structure that r²SCAN+rVV10 relaxed in our DFT code, without spin–orbit coupling or phonons. The levels in G are iterated, while the orbitals and the screening stay r²SCAN's."], "by_quantity": ["band gap, least direct gap: evGW₀"], "in_general": "The quasiparticle levels are put back into the Green's function until they reproduce themselves, while the orbitals and the screening stay r²SCAN's. That suits s and p semiconductors, and fails where r²SCAN's bands are poor. Spin–orbit coupling and phonons are left out. On nine simple solids it missed measured gaps, with phonons' effect removed, by 0.1 eV on average and 0.4 at worst. Our DFT code calculates the first step and VASP the further cycles. Our own scripts extrapolate the first step in plane waves and k-points, add the cycles' change, and interpolate onto denser bands."}, "notes": ["evGW₀, by VASP on top of our DFT code's G₀W₀, on the structure that r²SCAN+rVV10 relaxed in our DFT code, without spin–orbit coupling or phonons. The levels in G are iterated, while the orbitals and the screening stay r²SCAN's."], "structure": {"cell": {"a": 8.795, "b": 4.226, "c": 10.663}, "sites": [["Bi", "4c", 0.1256, 0.25, 0.1285], ["Se", "4c", 0.3313, 0.25, 0.4511], ["I", "4c", 0.0152, 0.25, 0.6735]], "relaxed_in": "r²SCAN+rVV10", "starting_structure": "a measured one from the Crystallography Open Database"}, "values": {"band_gap_by_evGW₀_in_eV": 2.42, "least_direct_gap_by_evGW₀_in_eV": 2.44}, "notes_on_the_results": {"notes": ["Band gap by evGW₀: 2.42 eV, indirect, from a point near k = (0.01, 0, 0.42) to a point near k = (0.3, 0.01, 0.38). At their nearest, the two edges' k-points lie 0.21 Å⁻¹ apart. The least direct gap is 2.44 eV, at a point near k = (0.28, 0, 0.36). Other k-points, in another valley or along a flat band, lie so near an edge in energy that whether the gap is direct is too close to tell. Taken at face value, the valence band is 0.01 eV lower at a point near k = (0.33, 0, 0.22) than at a point near k = (0.01, 0, 0.42). Here k is in the reciprocal axes of the conventional cell.", "Between the two edge states r²SCAN gives a gap of 1.84 eV, one step of GW from it gives 2.33 and evGW₀ gives 2.42.", "One step keeps only the share Z of the correction, 0.76 at the top and 0.79 at the bottom, and iterating the levels restores part of the rest.", "Convergence: the first step is our DFT code's, extrapolated in its k-mesh and basis, with a remainder that is fitted to higher cutoffs in small cells. What the cycles add to it is VASP's, on 4 k-points with the screening cut off at 100 eV. The numerical error is about ±0.09 eV, its largest part from the first step's extrapolations.", "Spin–orbit coupling narrows r²SCAN's gap by 0.73 eV, which isn't included."], "on_the_method": {"caveats": ["The numerical error is about ±0.09 eV, its largest part from the first step's extrapolations."], "uncertainty_of_the_calculation": {"band gap": "0.09 eV"}}}, "run_times": {"this_calculation": ["Our DFT code, G₀W₀@r²SCAN quasiparticle energies with their ground state, 4 runs (12 atoms): from 19 s (2 k-points, 996 bands, 100 eV screening cutoff) to 95 s (2 k-points, 2,019 bands, 165 eV screening cutoff) on 4 vCPUs (AMD EPYC), summing to 3.0 min.", "Our DFT code, G₀W₀@r²SCAN quasiparticle energies with their ground state, 2 runs (12 atoms): 43 s (20 k-points, 996 bands, 100 eV screening cutoff) and 84 s (2 k-points, 3,885 bands, 260 eV screening cutoff) on 16 vCPUs (AMD EPYC).", "Our DFT code, r²SCAN+rVV10 single point with band energies, 2 runs (12 atoms, 36 k-points): 8 s (bands at 1 k-point) and 18 s (bands at 10 k-points) on 4 vCPUs (AMD EPYC).", "Our DFT code, r²SCAN single point, 2 runs (12 atoms): 11 s (36 k-points) and 19 s (108 k-points) on 4 vCPUs (AMD EPYC).", "Our DFT code, r²SCAN single point with band energies (12 atoms, 36 k-points, bands at 67 k-points): 10 s on 16 vCPUs (Intel Xeon).", "Our DFT code, r²SCAN single point with band energies, 5 runs (12 atoms, 36 k-points): from 21 s (bands at 10 k-points) to 37 s (bands at 24 k-points) on 4 vCPUs (AMD EPYC), summing to 2.3 min.", "Our DFT code, r²SCAN+SOC single point with band energies (12 atoms, 36 k-points, with a search for the band edges over many further k-points): 38 s on 16 vCPUs (AMD EPYC)."]}}